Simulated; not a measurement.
{"formula": "HfTiCoIn", "space_group": "P4mm", "property": "relaxed structure and formation energy", "method": {"name": "r²SCAN", "program": "dft", "known_error": "On magnetic metals in our tests, it missed measured formation enthalpies by 0.08 eV per atom and volumes by 2% on average. Its competing phases and elements may have used any of our builds. Put on one zero, their energies agreed within 0.13 meV per atom in nine of ten, but about one magnetic run in fifty ended in another state."}, "notes": ["A learned potential took the relaxation's first steps, and DFT finished it. No distortion of lower symmetry was looked for, except any that an order of spins or orbitals brings, so the crystal may be unstable against one.", "The values with spin–orbit coupling rest on a further run, with no atom moved and the spins started along c. All the others leave it out.", "The hull is built from a list of measured and predicted phases of these elements, in the same method. Most of those were relaxed by a learned potential and then loosely by DFT, which in a few left the potential's cell as it was.", "In our tests the cohesive energies of 22 transition metals missed by 0.4 eV per atom on average, and a compound carries its elements' errors in proportion.", "The states at the Fermi level are averaged over about 0.1 eV.", "Our list of phases has no other structure of this formula, so none was compared.", "r²SCAN puts the magnetic metals Cr, Fe and Co too low in energy beside many of their compounds, so one that has been made can seem unstable, most of all where that element is among its competing phases. In our tests, the formation energies of CoSb, Co₂P, Zr₂Co, HfCo₂, FeGe, FeSi and Cr₃Si lay about 0.1 to 0.2 eV per atom above measured ones, but those of Pt's alloys with Cr or Fe (CrPt₃, FePt, FePt₃ and Fe₃Pt) lay about as far below.", "A non-collinear magnetic order, of which none was calculated, may be lower.", "r²SCAN can give a metal moments that are too large, or that the real one lacks, and can choose the wrong order."], "caution": "Some of these results are doubtful; see the notes after them.", "structure": {"cell": {"a": 3.164, "c": 6.976}, "sites": [["Hf", "1a", 0, 0, 0], ["Ti", "1a", 0, 0, 0.4282], ["Co", "1b", 0.5, 0.5, 0.234], ["In", "1b", 0.5, 0.5, 0.6977]], "relaxed_in": "r²SCAN", "before_relaxation": {"source": "a calculated one from the Alexandria database", "space_group": "P4mm", "cell": {"a": 2.995, "c": 7.812}, "sites": [["Hf", "1a", 0, 0, 0], ["Ti", "1a", 0, 0, 0.407], ["Co", "1b", 0.5, 0.5, 0.2233], ["In", "1b", 0.5, 0.5, 0.6919]]}}, "values": {"formation_energy_eV_per_atom": -0.265, "energy_above_hull_meV_per_atom": 77, "cohesive_energy_eV_per_atom": 4.81, "band_gap_eV": 0.0, "states_at_fermi_level_per_eV_per_atom": 0.46, "unenhanced_sommerfeld_coefficient_mJ_per_K2_per_mol_of_atoms": 1.08, "density_g_per_cm3": 9.51, "volume_Å3_per_atom": 17.46, "magnetic_order": "ferromagnetic", "kind_of_order_is_decided_in_this_method": false, "net_moment_μB_per_formula_unit": 2.11, "formation_energy_with_spin_orbit_eV_per_atom": -0.268, "band_gap_with_spin_orbit_eV": 0.0, "states_at_fermi_level_with_spin_orbit_per_eV_per_atom": 0.48, "dimensions_of_bonding": 3, "is_polar": true, "nearest_neighbours_Å": {"Ti–Co": 2.62, "Hf–Co": 2.77, "Ti–In": 2.92}, "neighbours": {"Hf": "4 Co at 2.77 Å, 1 Ti at 2.99 Å, 4 In at 3.07 Å and 4 Hf at 3.16 Å", "Ti": "4 Co at 2.62 Å, 4 In at 2.92 Å, 1 Hf at 2.99 Å and 4 Ti at 3.16 Å", "Co": "4 Ti at 2.62 Å, 4 Hf at 2.77 Å, 4 Co at 3.16 Å and 1 In at 3.24 Å", "In": "4 Ti at 2.92 Å, 4 Hf at 3.07 Å, 4 In at 3.16 Å and 1 Co at 3.24 Å"}, "lowest_mixture_of_other_formulas": [{"formula": "Hf5Co2In4", "space_group": "Pbam", "share_of_atoms": 0.55, "formation_energy_eV_per_atom": -0.338, "structure_is_by_analogy": true}, {"formula": "TiCo", "space_group": "Pm-3m", "share_of_atoms": 0.3, "formation_energy_eV_per_atom": -0.408, "structure_is_from": "the Materials Project"}, {"formula": "Ti2In", "space_group": "I4/mmm", "share_of_atoms": 0.15, "formation_energy_eV_per_atom": -0.227, "structure_is_from": "OQMD"}], "energy_above_that_mixture_meV_per_atom": 77}, "notes_on_the_results": {"notes": ["The formation energy is relative to hcp Hf, ω-Ti (lower in r²SCAN than its usual form), ferromagnetic fcc Co (lower in r²SCAN than its usual form) and tetragonal In.", "The magnetic order is undecided, since the lowest states are too close to rank with confidence."]}, "run_times": {"relaxation_and_ground_state": ["The learned potential PET-OMat, first guess at the structure, which DFT may not use (4 atoms): 10 s on 4 vCPUs (AMD EPYC).", "r²SCAN single point, 16 runs: from 9 s (4 atoms, 432 k-points, spin-polarised, light settings) to 54 s (8 atoms, 288 k-points, spin-polarised, light settings) on 4 vCPUs (Intel Xeon), summing to 6.2 min.", "r²SCAN single point, 4 runs (spin-polarised): from 24 s (16 atoms, 108 k-points, light settings) to 4.0 min (16 atoms, 864 k-points) on 16 vCPUs (Intel Xeon), summing to 6.3 min.", "r²SCAN relaxation, 2 runs (4 atoms, 576 k-points, spin-polarised): 28 s (2 steps) and 68 s (9 steps) on 4 vCPUs (Intel Xeon).", "r²SCAN relaxation, 4 runs (spin-polarised): from 41 s (4 atoms, 3,072 k-points, 5 steps) to 1.9 min (16 atoms, 144 k-points, 8 steps) on 16 vCPUs (Intel Xeon), summing to 4.4 min.", "r²SCAN single point with band energies (4 atoms, 3,456 k-points, bands at 288 k-points, spin-polarised): 34 s on 16 vCPUs (Intel Xeon).", "r²SCAN single point with density of states (4 atoms, 2,000 k-points, spin-polarised): 55 s on 4 vCPUs (Intel Xeon).", "r²SCAN+SOC single point with density of states (4 atoms, 2,000 k-points): 56 s on 16 vCPUs (Intel Xeon).", "Together these used 3.8 vCPU-hours."]}}